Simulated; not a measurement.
{"formula": "K3Ac2NpTe6", "space_group": "C2/m", "property": "Mössbauer parameters", "of": {"nucleus": "237Np"}, "method": {"name": "r²SCAN+rVV10", "program": "dft", "known_error": "In our tests its isomer shifts missed 6 measured ones by 6 mm/s on average, of a range of 92."}, "notes": ["The parameters are for atoms at rest. They are calculated with harder PAW data than usual. Velocities are for the γ ray of 59.54 keV. The coupling is eQVzz, for the ground level's tabulated quadrupole moment Q of +3886 mb (Stone, IAEA, INDC(NDS)-0833, 2021).", "The isomer shift is against NpAl₂, from the density at the nucleus by a straight line that is fitted to the measured shifts of 6 sites. So few sites, of which only one is in a metal, make the known error itself unsure. The one of Np(VI) was missed by 16 mm/s when it was left out of the fit. We haven't compared this nucleus's calculated couplings with measured ones.", "Spin–orbit coupling is left out, which can move the gradients at and beside Np and Te. In our tests it moved some heavy elements' by next to nothing, and Bi's in Bi₂Se₃ by over half.", "The gradients are those of the magnetic state, whose order, uneven filling of the orbitals or slight distortion can give a site a gradient or an asymmetry that the structure's symmetry forbids.", "The remaining notes are on the crystal's structure and ground state.", "A partly filled 5f shell has several states in r²SCAN, and a calculation can end in one that is up to 0.1 eV per atom above the lowest, with another gap and another ranking of the magnetic orders.", "The ground state's moments on neptunium are the spins alone, without the orbital moments that spin–orbit coupling brings. The real moments on neptunium, and their order, may be quite different, or they may vanish.", "With moments on an open 5f shell, the gap in r²SCAN+rVV10 was typically one to two thirds of HSE06's in our tests, both without spin–orbit coupling, which may narrow them.", "With spin–orbit coupling a gap in r²SCAN+rVV10 is usually too narrow, so it needn't be nearer the real one than the gap without.", "r²SCAN+rVV10 can choose the wrong magnetic order, or give one to a crystal that really has none."], "caution": "The crystal's structure or ground state is in some doubt; see the notes after the results.", "values": {"sites": {"Np": {"isomer_shift_mm_per_s": 26, "quadrupole_coupling_mm_per_s": null}}}, "structure": {"cell": {"a": 21.216, "b": 4.748, "c": 9.775, "beta": 105.74}, "sites": [["K", "2a", 0, 0, 0], ["K", "4i", 0.332, 0, 0.6657], ["Ac", "4i", 0.3352, 0, 0.1698], ["Np", "2c", 0, 0, 0.5], ["Te", "4i", 0.1567, 0, 0.5891], ["Te", "4i", 0.1715, 0, 0.0724], ["Te", "4i", 0.4974, 0, 0.2768]], "relaxed_in": "r²SCAN+rVV10", "starting_structure": "a calculated one from the Alexandria database"}, "ground_state": {"method": "r²SCAN+rVV10", "program": "dft", "energy_above_hull_meV_per_atom": 0, "magnetic_order": "antiferromagnetic"}, "notes_on_the_results": {"notes": ["At Np the calculation gives a quadrupole coupling eQVzz of +11.29 mm/s, from Vzz = +5.77 along c and η = 0.47, with Vzz in 10²¹ V/m².", "No quadrupole coupling is given as a value, since the f shell may be partly filled, and this calculation can't be relied on for which of its orbitals are filled.", "No hyperfine field is given, since at Np it usually comes mostly from the 5f electrons' orbital moment, which needs spin–orbit coupling.", "The remaining notes are on the crystal's structure and ground state.", "The ground state's band edges weren't searched for again with spin–orbit coupling, so its gap with that may be too wide."]}, "run_times": {"this_property": ["r²SCAN+rVV10 single point with electric field gradients, with its SCF unconverged, 2 runs (24 atoms, 60 k-points, spin-polarised, 800 eV cutoff): 23 to 46 min each on 32 vCPUs (Intel Xeon).", "r²SCAN+rVV10 single point with electric field gradients (24 atoms, 60 k-points, spin-polarised, 800 eV cutoff): 3.0 h on 32 vCPUs (Intel Xeon).", "Together these used 133 vCPU-hours."]}}